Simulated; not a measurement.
{"formula": "La2Ni3", "space_group": "Immm", "property": "magnetic ground state among collinear orders", "method": {"name": "r²SCAN", "program": "dft", "known_error": "On metals of V to Ni other than oxides and halides in our tests, it told rightly whether a magnet has a net moment or is an antiferromagnet in 82 of 96, made strong magnets' net moments 14% too large on average, and gave moments to 13 of 22 that have no magnetic order. Its competing phases and elements may have used any of our builds. Put on one zero, their energies agreed within 0.13 meV per atom in nine of ten, but about one magnetic run in fifty ended in another state."}, "notes": ["The moments are spins alone, and a site's is that within a sphere whose radius is about 0.4 of its atom's shortest bond.", "A label such as Ni1 counts that element's sites, in the structure's order.", "Plain r²SCAN's moments in the antiferromagnetic metals that we tested were about right where the measured ones are large, but 1 to 2 μB too high where those are about 2 μB or less. Plain r²SCAN also gives moments, small or large, to many metals that have no magnetic order."], "caution": "Some of these results are doubtful; see the notes after them.", "values": {"magnetic_order": "antiferromagnetic", "kind_of_order_is_decided_in_this_method": true, "net_moment_μB_per_formula_unit": 0.0, "site_moments_μB": {"Ni1": [0.23, -0.23], "Ni2": [0.1, -0.1]}, "list_of_orders": [{"order": "the ground state's order (spins opposed in all of the Ni1–Ni1 pairs at 5.01 Å and half at 5.40 Å)", "energy_meV_per_magnetic_atom": -9.4}, {"order": "spins opposed in none of the Ni1–Ni1 pairs at 5.01 Å and all at 5.40 Å", "energy_meV_per_magnetic_atom": -4.6}, {"order": "parallel spins", "energy_meV_per_magnetic_atom": -3.6}, {"order": "no moments", "energy_meV_per_magnetic_atom": 0}]}, "structure": {"cell": {"a": 4.47, "b": 5.016, "c": 8.466}, "sites": [["La", "4i", 0, 0, 0.3114], ["Ni", "2b", 0, 0.5, 0.5], ["Ni", "4g", 0, 0.2351, 0]], "relaxed_in": "r²SCAN", "starting_structure": "a calculated one from the Alexandria database"}, "ground_state": {"method": "r²SCAN", "program": "dft", "energy_above_hull_meV_per_atom": 2}, "notes_on_the_results": {"notes": ["By their coarse meshes of k-points, the list's energies can be several meV off.", "Spins are parallel out to 4.47 Å, and opposed in all of the Ni1–Ni1 pairs at 5.02 Å and in half at 5.40 Å. The spins form alternating (011) layers, 4.3 Å apart. Only some starts reach its moments, and DFT often gives such a metal moments that the real one lacks, so this one's may not be real.", "This is the lowest state found from ten collinear starts. The list's distances and energies, per magnetic atom, are from rougher runs with fewer k-points, on the structure relaxed from parallel spins. With the two compared states relaxed and with the full k-points, this state lies 4.8 meV per magnetic atom below parallel spins. The atoms that count as magnetic here are 1/3 of the Ni."]}}